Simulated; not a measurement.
{"formula": "CoIrAl2", "space_group": "P4/mmm", "property": "plasma frequency and Fermi velocity", "method": {"name": "r²SCAN", "program": "The DFT code and BoltzTraP2 26.3.1", "known_error": "In our tests on 28 metals, its plasma frequencies missed the measured ones by 13% in the median and were mostly too high, most of all in the magnets Fe and FeSn, at 1.7 and 2.6 times the measured."}, "notes": ["BoltzTraP2 interpolated the bands from 198 irreducible k-points. The sums over the Fermi surface are at 300 K, without spin–orbit coupling. The plasma frequency is Drude's, unscreened. All electrons are taken to have one mean free path λ, which isn't calculated. Correlations that make electrons heavier are left out.", "These are the figures of the magnetic order that is given, and can change much with that order.", "The remaining notes are on the crystal's structure and ground state.", "r²SCAN puts the magnetic metals Cr, Fe and Co too low in energy beside many of their compounds, so one that has been made can seem unstable, most of all where that element is among its competing phases.", "r²SCAN can give a metal moments that are too large, or that the real one lacks, and can choose the wrong order."], "caution": "The crystal's structure or ground state is in some doubt; see the notes after the results.", "structure": {"cell": {"a": 2.932, "c": 5.785}, "sites": [["Co", "1a", 0, 0, 0], ["Ir", "1b", 0, 0, 0.5], ["Al", "2h", 0.5, 0.5, 0.2345]], "relaxed_in": "r²SCAN", "starting_structure": "a calculated one from the Open Quantum Materials Database"}, "values": {"plasma_frequency_eV": 4.18, "rms_fermi_velocity_1e5_m_per_s": 6.6, "resistivity_times_mean_free_path_1e-16_ohm_m2": 19.2, "lowest_plasma_frequency_eV": 3.46, "highest_plasma_frequency_eV": 4.49, "resistivity_times_mean_free_path_along_best_axis_1e-16_ohm_m2": 15.9, "resistivity_times_mean_free_path_along_worst_axis_1e-16_ohm_m2": 32.6}, "ground_state": {"method": "r²SCAN", "program": "dft", "energy_above_hull_meV_per_atom": 20, "magnetic_order": "antiferromagnetic", "kind_of_order_is_decided_in_this_method": false}, "notes_on_the_results": {"notes": ["The plasma frequency is 4.49 eV in the ab plane and 3.46 along c, with a root mean square of 4.18. On their own k-mesh, these sums have 0.19 states per eV and atom at the Fermi level.", "The resistivity times λ is 15.9 × 10⁻¹⁶ Ω m² in the ab plane and 32.6 along c, with a harmonic mean of 19.2.", "The remaining notes are on the crystal's structure and ground state.", "The crystal lies 20 meV per atom above another structure of this formula, one from the Materials Project in space group Fm-3m.", "The magnetic order is undecided, since the lowest states are too close to rank with confidence."]}, "run_times": {"this_property": ["r²SCAN single point with band energies, 3 runs (8 atoms, 2,048 k-points, spin-polarised): from 17 s (bands at 84 k-points) to 18 s (bands at 198 k-points) on 16 vCPUs (AMD EPYC), summing to 52 s.", "BoltzTraP2, band interpolation and Boltzmann transport, 2 runs (8 atoms, 14 bands): 14 s (84 irreducible k-points) and 21 s (198 irreducible k-points) on 4 vCPUs (AMD EPYC).", "Together these used 16 vCPU-minutes."]}}